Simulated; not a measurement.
{"formula": "C2H2N10Rb2", "space_group": "P2_1/c", "property": "orbital make-up of the electronic states", "method": {"name": "r²SCAN+rVV10, with Löwdin's projections of the states", "program": "our DFT code", "known_error": "In our tests on 61 crystals, our DFT code and VASP agreed within 0.05 eV on a centre and 1 point on a share nine times in ten, but another choice of orbitals often changes a share by 10 to 60% of itself, and typically moves a centre by 0.1 eV, or by 0.3 for an early metal's d and 0.7 for a metal's p."}, "notes": ["Our DFT code projects the states on free atoms' orbitals, made orthogonal by Löwdin's method, and our own script averages over energy, so counts and shares are approximate.", "A shell's centre is the mean energy of the middle 80% of its filled states, over all its element's atoms, and its marks are the means around their 10% and 90% points. Its count includes its share of the bonds, so a formally empty shell has one too.", "Energies are from the valence-band top, and states are counted down to −12 eV, or −17 for Rb 4p. A shell may have gaps between its marks, so its centre is a mean and needn't be a level. Weight in a distant band can pull a mark far out, and the centre too.", "The shares of the highest filled and the lowest empty state are means over any states that are degenerate with them. Those within 0.3 eV can differ, since a flatter band nearby can outweigh that state.", "The rest of the states lies in shells that aren't named, such as most elements' outer s, or in no orbital, as between the atoms. Most metals' empty p shells aren't projected on, so their neighbours' counts and shares take in part of that weight.", "These states are calculated without spin–orbit coupling, which would split Rb 4p.", "The remaining notes are on the crystal's structure and ground state.", "The gap in r²SCAN+rVV10 is typically 20 to 30% too narrow, by our tests."], "caution": "Some of these results are doubtful; see the notes after them.", "structure": {"cell": {"a": 6.319, "b": 20.601, "c": 7.341, "beta": 122.3}, "sites": [["Rb", "4e", 0.0879, 0.0737, 0.3314], ["Rb", "4e", 0.1943, 0.6318, 0.7864], ["C", "4e", 0.4017, 0.2189, 0.1784], ["C", "4e", 0.4719, 0.0729, 0.1253], ["N", "4e", 0.0529, 0.2452, 0.1337], ["N", "4e", 0.1748, 0.2015, 0.6492], ["N", "4e", 0.1924, 0.1933, 0.1521], ["N", "4e", 0.2678, 0.0393, 0.9847], ["N", "4e", 0.2826, 0.5149, 0.593], ["N", "4e", 0.3923, 0.5429, 0.1843], ["N", "4e", 0.3946, 0.6822, 0.287], ["N", "4e", 0.3977, 0.2164, 0.6765], ["N", "4e", 0.4572, 0.6292, 0.4313], ["N", "4e", 0.481, 0.5127, 0.7877], ["H", "4e", 0.2627, 0.7099, 0.2892], ["H", "4e", 0.4125, 0.1421, 0.9139]], "relaxed_in": "r²SCAN+rVV10", "starting_structure": "a measured one from the Crystallography Open Database"}, "values": {"filled_shells": {"Rb 4p": {"electrons_per_atom": 6.0, "centre_eV": -9.19, "lower_mark_eV": -9.5, "upper_mark_eV": -8.8}, "C 2p": {"electrons_per_atom": 2.1, "centre_eV": -5.96, "lower_mark_eV": -10.8, "upper_mark_eV": -0.9}, "N 2p": {"electrons_per_atom": 3.4, "centre_eV": -4.03, "lower_mark_eV": -9.9, "upper_mark_eV": -0.8}, "H 1s": {"electrons_per_atom": 0.5, "centre_eV": -7.31, "lower_mark_eV": -10.3, "upper_mark_eV": -2.1}}, "shares_within_0.3_eV_of_the_valence_band_top_percent": {"N 2p": 83, "C 2p": 10, "H 1s": 1, "the rest": 6}, "shares_within_0.3_eV_of_the_conduction_band_bottom_percent": {"N 2p": 91, "H 1s": 1, "the rest": 8}, "shares_of_the_highest_filled_state_percent": {"N 2p": 83, "C 2p": 10, "H 1s": 1, "the rest": 6}, "shares_of_the_lowest_empty_state_percent": {"N 2p": 90, "H 1s": 1, "the rest": 9}}, "ground_state": {"method": "r²SCAN+rVV10", "program": "our DFT code", "energy_above_hull_meV_per_atom": 183, "magnetic_order": "none"}, "notes_on_the_results": {"notes": ["What a shell has below the lowest energy that is counted, as in the 2s bands of N, O and F, is left out, so its count can be short. That limit may run through a band here, so the marks and centres of C 2p and H 1s may depend on it.", "The highest energy at which Rb 4p holds most of the states is −8.86 eV, and the next band begins 0.80 eV above that."]}, "run_times": {"this_property": ["Our DFT code, r²SCAN+rVV10 single point with density of states (64 atoms, 60 k-points, 270-point k-mesh for the density of states): 4.2 min on 16 vCPUs (AMD EPYC)."]}}